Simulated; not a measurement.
{"material": "amorphous SiO₂/largely crystalline HfO₂ with an oxide layer of 50% Dy and 50% Sm", "family": "dipole layers between amorphous silica and largely crystalline hafnia", "design": {"dopant": "Dy", "codopant": "Sm", "share": 50}, "added_cations_1e14_per_cm2": {"Dy": 3.63, "Sm": 3.63}, "method": "Learned potentials made this structure. NEP89 quenched the two films, and PET-MAD relaxed them, and then, with every mass set to 25 u, melted the middle of the stack at 5000 K, held it at 3200 K for 4.5 ps, cooled it to 1400 K in 9 ps and then to 100 K, and relaxed it. r²SCAN in our DFT code at 500 eV (PAW, Γ point, dipole correction) then relaxed it for up to 12 steps, towards 0.12 eV/Å. Atoms tagged 0 stayed where the potentials put them, and those tagged 2 moved as one body. The undoped stacks' and crystalline oxides' values were calculated beforehand in our DFT code, with the same PAW files. A threshold shift is the vacuum step of a blank, which is the same stack with a layer of HfO₂, less this stack's. The learned potential is poor for open 4f shells, so it melted Y in place of Dy, and only the DFT relaxation tells the two apart. There Dy is trivalent, with its 4f electrons held in the core, so their levels are left out of the gap. The learned potential is poor for open 4f shells, so it melted Y in place of Sm, and only the DFT relaxation tells the two apart. There Sm is trivalent, with its 4f electrons held in the core, so their levels are left out of the gap.", "check_against_measurements": "This method missed its check: for six elements, differences between mean shifts were 0.32 V off, where 0.25 was allowed and predicting no change gives 0.44. That supports a large change's direction, and not its size. The other quantities are unchecked. Measured with Dy alone, in other stacks: about −0.25 V from a 1 nm cap, of which an unknown share reached the interface (Van Elshocht et al., Journal of Vacuum Science and Technology B 27, 209, 2009). No measured shift was compared for Sm.", "limits": "There is no silicon channel, gate metal or fixed charge, and the layer was put at the interface by hand. The potentials have no explicit long-range electrostatics. PET-MAD's energies favour large dipoles more than r²SCAN's do, so it probably exaggerates differences between layers. The slab's free faces can set its gap. The melt's height is fixed by an assumed volume for each oxide, which the added thickness mostly repeats.", "note": "This is one small glass. Its step scatters from glass to glass by 0.6 to 1.2 V, depending on the layer, so only the mean of many is a prediction. A state's shares are as our DFT code divides it among the atoms, and another division would give other shares.", "caution": "Some of these results are doubtful; see the notes after them.", "zero_of_the_shifts": "The blank only adds HfO₂ to HfO₂, which should shift nothing, yet its vacuum step lies 0.26 ± 0.05 V from that of the stack with no layer, for an unknown cause. So the zero of these shifts is unsure by about that much, and those from the blank were mostly more negative than the measured ones.", "threshold_shift_of_all_cells_V": {"mean": -0.524, "standard_error": 0.077, "cells": 128, "mean_from_the_stack_with_no_layer": -0.259}, "r2SCAN": {"vacuum_step_hafnia_less_silica_eV": -0.955, "slab_gap_eV": 4.413, "highest_filled_state_shares": {"O": 0.95, "Si": 0.0, "Hf": 0.05, "Sm": 0.0, "Dy": 0.0}, "lowest_empty_state_shares": {"O": 0.39, "Si": 0.0, "Hf": 0.61, "Sm": 0.0, "Dy": 0.0}, "threshold_shift_V": 0.039, "largest_force_left_eV_per_angstrom": 0.144, "dopants": {"Dy": {"effective_coordination_number": 5.81, "oxygen_bond_angstrom": 2.302, "share_of_its_oxygens_on_Si": 0.29, "share_of_its_oxygens_on_Hf": 0.76}, "Sm": {"effective_coordination_number": 5.08, "oxygen_bond_angstrom": 2.312, "share_of_its_oxygens_on_Si": 0.53, "share_of_its_oxygens_on_Hf": 0.41}}, "Si_O_Si_bridges": 42, "oxygens_on_one_Si": 12, "O_O_bonds": 0}, "structure_from_the_learned_potentials": {"cell_angstrom": [10.5, 10.5, 30.0], "elements": "O O O O O O O O O O Si O O Si O Si O Si Si Si O O Si O Si Si O O O O O O O O O Si Si Si Si O O O O Si Si Si Si O O O O O O Si O Si Si Si O Si Si O O O Si O O O O O O O O O Hf O O Hf O O O O Hf Hf O Hf Hf O O O O O O O Hf Hf Hf O O O Hf O O O O Hf O O O O O Hf Hf O O O O Hf O O O Hf Hf O O Hf Hf O O O Hf O Hf O O Hf Hf O Hf O Hf O O O Sm O O Sm O O Sm O O O Dy Dy O O O O O Dy Sm Dy", "tags": "11111101011001100110110011000111111010000000110010101101010001010100000021221212222211112112111112211221111222121222221121212211222221111121221111111111111111111111", "positions_angstrom": [[2.886, 6.84, 13.284], [5.322, 6.122, 13.399], [9.986, 9.982, 11.219], [1.555, 0.54, 10.126], [0.794, 2.418, 11.854], [9.316, 3.966, 13.211], [4.453, 9.65, 7.096], [2.119, 8.501, 15.351], [8.537, 1.467, 6.647], [9.269, 6.271, 11.469], [3.915, 5.787, 12.598], [7.376, 3.233, 5.334], [0.946, 4.693, 7.336], [4.141, 2.692, 12.736], [5.626, 0.085, 10.906], [6.876, 3.673, 9.257], [5.668, 2.308, 6.859], [6.194, 9.29, 11.68], [1.842, 2.089, 10.627], [7.638, 4.477, 6.375], [7.365, 4.831, 10.26], [6.965, 2.112, 9.776], [7.037, 1.801, 6.119], [3.736, 7.984, 9.154], [9.749, 2.956, 12.041], [0.115, 10.335, 9.787], [4.227, 7.091, 6.748], [0.634, 2.072, 6.927], [2.06, 8.692, 7.229], [4.888, 7.981, 15.315], [3.528, 4.248, 12.929], [4.181, 6.148, 11.026], [6.203, 7.887, 17.685], [8.868, 1.561, 12.398], [0.768, 6.262, 14.643], [10.15, 5.696, 7.359], [5.842, 7.575, 14.075], [1.544, 3.213, 7.665], [5.978, 0.838, 9.506], [6.539, 0.26, 5.742], [0.088, 8.867, 9.061], [5.784, 6.479, 8.724], [7.687, 3.846, 7.873], [4.573, 2.698, 7.985], [9.312, 10.194, 15.418], [4.905, 7.12, 9.923], [0.469, 8.68, 7.479], [9.09, 5.178, 6.234], [6.017, 8.02, 10.722], [5.279, 3.87, 8.899], [8.246, 9.205, 16.171], [10.352, 9.984, 6.704], [3.326, 2.277, 11.337], [9.091, 10.443, 12.434], [9.738, 0.863, 8.834], [2.229, 6.952, 14.793], [5.798, 6.813, 7.117], [8.977, 5.226, 10.307], [4.536, 1.378, 8.941], [9.944, 0.983, 7.233], [3.575, 8.362, 7.566], [7.375, 7.08, 14.275], [6.461, 5.6, 6.288], [5.476, 8.876, 13.096], [6.073, 9.755, 6.958], [5.76, 2.997, 12.973], [9.519, 5.755, 8.853], [6.605, 8.215, 6.806], [3.15, 3.108, 7.324], [6.627, 10.364, 8.374], [1.504, 2.949, 9.253], [10.481, 7.232, 6.962], [4.61, 1.409, 22.849], [0.175, 10.194, 16.256], [1.108, 8.13, 24.238], [1.105, 9.384, 22.655], [1.273, 5.302, 18.831], [6.357, 5.545, 23.138], [6.395, 0.389, 21.043], [1.11, 6.658, 22.851], [6.356, 4.171, 24.608], [8.104, 9.386, 22.656], [9.858, 5.547, 23.138], [4.61, 2.878, 24.24], [8.609, 1.157, 15.307], [1.267, 9.78, 20.484], [8.021, 4.546, 20.123], [2.771, 5.254, 20.97], [8.107, 6.661, 22.848], [6.307, 5.308, 21.053], [9.878, 0.059, 20.972], [1.111, 4.133, 22.658], [6.024, 5.546, 16.428], [3.605, 2.981, 18.945], [4.695, 4.378, 20.191], [2.488, 6.857, 19.517], [4.645, 9.72, 20.504], [2.86, 1.731, 24.666], [2.857, 4.172, 24.617], [2.923, 5.986, 15.93], [8.154, 0.903, 20.165], [9.853, 1.732, 24.666], [2.86, 6.982, 24.666], [6.222, 3.489, 19.262], [8.042, 9.432, 19.271], [6.818, 9.761, 17.54], [4.27, 5.878, 18.893], [6.357, 9.422, 24.614], [8.108, 1.414, 22.84], [4.608, 6.661, 22.847], [5.154, 10.435, 18.673], [9.855, 0.296, 23.139], [1.912, 1.953, 18.147], [6.356, 6.98, 24.665], [9.858, 6.982, 24.664], [4.614, 9.385, 22.653], [4.605, 4.133, 22.657], [2.857, 0.296, 23.138], [0.782, 8.126, 19.411], [9.825, 5.214, 21.036], [1.107, 1.409, 22.855], [4.609, 6.771, 17.032], [4.609, 8.13, 24.238], [5.871, 8.142, 20.653], [2.858, 9.423, 24.607], [8.108, 2.88, 24.234], [7.738, 8.103, 20.707], [7.596, 1.21, 18.156], [8.108, 4.138, 22.652], [6.362, 1.729, 24.663], [8.107, 8.13, 24.239], [9.856, 4.174, 24.61], [6.36, 0.293, 23.138], [6.598, 2.856, 15.868], [5.742, 0.19, 15.978], [0.97, 4.209, 20.53], [1.03, 8.724, 17.349], [3.283, 1.275, 16.785], [1.108, 2.882, 24.242], [7.615, 9.791, 12.259], [2.859, 5.544, 23.143], [9.853, 9.423, 24.611], [8.813, 2.712, 20.224], [0.535, 2.952, 17.058], [6.732, 4.65, 14.648], [8.791, 5.012, 15.614], [4.01, 1.418, 13.788], [9.411, 6.131, 13.591], [8.106, 6.62, 19.543], [10.265, 7.226, 17.063], [0.56, 5.181, 16.707], [2.908, 7.901, 17.815], [9.547, 3.706, 10.608], [3.023, 8.394, 20.632], [8.711, 2.79, 16.927], [3.681, 10.302, 15.29], [1.436, 10.491, 18.573], [1.094, 2.41, 19.92], [8.718, 4.583, 18.187], [9.62, 9.803, 13.831], [2.939, 0.336, 21.019], [5.266, 2.038, 17.745], [6.587, 1.358, 14.318], [8.067, 6.545, 17.281]]}, "structure_after_r2SCAN": {"cell_angstrom": [10.5, 10.5, 30.0], "elements": "O O O O O O O O O O Si O O Si O Si O Si Si Si O O Si O Si Si O O O O O O O O O Si Si Si Si O O O O Si Si Si Si O O O O O O Si O Si Si Si O Si Si O O O Si O O O O O O O O O Hf O O Hf O O O O Hf Hf O Hf Hf O O O O O O O Hf Hf Hf O O O Hf O O O O Hf O O O O O Hf Hf O O O O Hf O O O Hf Hf O O Hf Hf O O O Hf O Hf O O Hf Hf O Hf O Hf O O O Sm O O Sm O O Sm O O O Dy Dy O O O O O Dy Sm Dy", "tags": "11111101011001100110110011000111111010000000110010101101010001010100000021221212222211112112111112211221111222121222221121212211222221111121221111111111111111111111", "positions_angstrom": [[2.834, 6.926, 13.056], [5.308, 6.335, 13.183], [10.271, 10.063, 11.296], [1.633, 0.553, 10.008], [0.67, 2.364, 11.792], [9.085, 3.955, 13.05], [4.453, 9.65, 7.096], [1.941, 8.519, 15.086], [8.537, 1.467, 6.647], [9.253, 6.316, 11.346], [3.887, 5.844, 12.485], [7.376, 3.233, 5.334], [0.946, 4.693, 7.336], [4.082, 2.755, 12.644], [5.608, 0.098, 10.903], [6.876, 3.673, 9.257], [5.668, 2.308, 6.859], [6.26, 9.269, 11.537], [1.782, 2.088, 10.602], [7.638, 4.477, 6.375], [7.336, 4.841, 10.256], [6.97, 2.109, 9.759], [7.037, 1.801, 6.119], [3.736, 7.984, 9.154], [9.614, 2.926, 11.94], [0.181, 10.344, 9.765], [4.227, 7.091, 6.748], [0.634, 2.072, 6.927], [2.06, 8.692, 7.229], [4.672, 8.106, 15.1], [3.562, 4.323, 12.949], [4.098, 6.0, 10.881], [6.001, 7.941, 17.442], [8.711, 1.505, 12.207], [0.747, 6.208, 14.36], [10.15, 5.696, 7.359], [5.784, 7.726, 14.008], [1.544, 3.213, 7.665], [5.978, 0.838, 9.506], [6.539, 0.26, 5.742], [0.088, 8.867, 9.061], [5.784, 6.479, 8.724], [7.687, 3.846, 7.873], [4.573, 2.698, 7.985], [9.132, 10.315, 15.301], [4.839, 7.051, 9.892], [0.469, 8.68, 7.479], [9.09, 5.178, 6.234], [5.847, 7.938, 10.788], [5.279, 3.87, 8.899], [8.091, 9.372, 16.131], [10.352, 9.984, 6.704], [3.238, 2.37, 11.284], [9.03, 10.4, 12.217], [9.738, 0.863, 8.834], [2.153, 6.982, 14.556], [5.798, 6.813, 7.117], [8.951, 5.209, 10.265], [4.536, 1.378, 8.941], [9.944, 0.983, 7.233], [3.575, 8.362, 7.566], [7.272, 7.233, 14.374], [6.461, 5.6, 6.288], [5.774, 9.133, 13.093], [6.073, 9.755, 6.958], [5.708, 2.973, 12.731], [9.519, 5.755, 8.853], [6.605, 8.215, 6.806], [3.15, 3.108, 7.324], [6.627, 10.364, 8.374], [1.504, 2.949, 9.253], [10.481, 7.232, 6.962], [4.312, 1.532, 22.543], [0.095, 10.265, 15.922], [0.81, 8.253, 23.932], [0.808, 9.507, 22.349], [1.051, 5.407, 18.563], [6.059, 5.669, 22.832], [6.039, 0.551, 20.751], [0.812, 6.782, 22.545], [6.058, 4.294, 24.302], [7.806, 9.509, 22.35], [9.56, 5.67, 22.832], [4.312, 3.002, 23.934], [8.519, 1.306, 15.231], [0.973, 9.831, 20.194], [7.761, 4.693, 19.762], [2.51, 5.368, 20.693], [7.81, 6.784, 22.542], [6.061, 5.452, 20.755], [9.621, 0.209, 20.692], [0.813, 4.256, 22.352], [5.861, 5.603, 16.186], [3.39, 3.06, 18.743], [4.443, 4.458, 19.929], [2.257, 6.947, 19.23], [4.323, 9.826, 20.222], [2.562, 1.854, 24.36], [2.56, 4.295, 24.311], [2.874, 6.022, 15.662], [7.856, 0.986, 19.964], [9.555, 1.855, 24.36], [2.562, 7.105, 24.36], [5.994, 3.67, 18.925], [7.757, 9.54, 19.13], [6.522, 9.831, 17.383], [4.034, 5.957, 18.644], [6.059, 9.545, 24.308], [7.81, 1.537, 22.534], [4.31, 6.784, 22.541], [4.804, 10.489, 18.395], [9.558, 0.419, 22.833], [1.688, 1.988, 17.971], [6.059, 7.103, 24.359], [9.56, 7.105, 24.358], [4.316, 9.508, 22.347], [4.307, 4.257, 22.351], [2.56, 0.419, 22.832], [0.528, 8.185, 19.09], [9.53, 5.312, 20.731], [0.809, 1.532, 22.549], [4.449, 6.801, 16.809], [4.312, 8.253, 23.932], [5.546, 8.24, 20.347], [2.56, 9.546, 24.301], [7.81, 3.003, 23.928], [7.398, 8.11, 20.457], [7.204, 1.241, 17.989], [7.81, 4.261, 22.346], [6.064, 1.852, 24.357], [7.809, 8.254, 23.933], [9.558, 4.297, 24.304], [6.062, 0.417, 22.832], [6.407, 2.872, 15.708], [5.5, 0.228, 15.811], [0.705, 4.332, 20.238], [0.846, 8.768, 17.043], [3.053, 1.41, 16.557], [0.81, 3.005, 23.936], [7.829, 9.546, 11.55], [2.561, 5.667, 22.837], [9.555, 9.546, 24.305], [8.535, 2.802, 19.622], [0.25, 2.89, 16.928], [6.669, 4.629, 14.375], [8.67, 5.103, 15.371], [3.904, 1.504, 13.69], [9.292, 6.347, 13.484], [7.809, 6.732, 19.194], [10.07, 7.333, 16.655], [0.311, 5.139, 16.434], [2.718, 7.976, 17.541], [9.503, 3.677, 10.493], [2.712, 8.491, 20.372], [8.445, 2.802, 17.0], [3.449, 10.395, 15.13], [1.188, 10.548, 18.305], [0.864, 2.519, 19.718], [8.602, 4.79, 17.876], [9.173, 9.806, 13.715], [2.624, 0.441, 20.714], [5.03, 2.131, 17.474], [6.492, 1.292, 14.109], [7.882, 6.714, 16.907]]}, "notes_on_the_results": {"known_limit": "Where our DFT code holds a lanthanide's 4f shell in the core, it uses pslibrary's PAW files with an added f projector. That projector was set by agreement with VASP, so a repeat in VASP isn't wholly independent. "}, "run_times": ["melt and quench of 2 cells with the learned potential PET-MAD, 64 runs (164 atoms): 3,714 to 6,602 s each on 4 vCPUs (AMD EPYC).", "r²SCAN relaxation in our DFT code, 128 runs (164 atoms): 125 to 1,239 s each on 16 vCPUs (AMD EPYC, Intel Xeon).", "HSE06 single point in our DFT code, 4 runs (164 atoms): 522 to 854 s each on 16 vCPUs (AMD EPYC, Intel Xeon)."]}